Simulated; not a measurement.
{"formula": "Zr2VPt", "space_group": "P4/mmm", "property": "magnetic ground state among collinear orders", "method": {"name": "r²SCAN", "program": "dft", "known_error": "On metals of V to Ni other than oxides and halides in our tests, it told rightly whether a magnet has a net moment or is an antiferromagnet in 82 of 96, made strong magnets' net moments 14% too large on average, and gave moments to 13 of 22 that have no magnetic order. Its competing phases and elements may have used any of our builds. Put on one zero, their energies agreed within 0.13 meV per atom in nine of ten, but about one magnetic run in fifty ended in another state."}, "notes": ["The moments are spins alone, and a site's is that within a sphere whose radius is about 0.4 of its atom's shortest bond.", "The values with spin–orbit coupling rest on a further run, with no atom moved and the spins started along c. All the others leave it out.", "Plain r²SCAN's moments in the antiferromagnetic metals that we tested were about right where the measured ones are large, but 1 to 2 μB too high where those are about 2 μB or less. Plain r²SCAN also gives moments, small or large, to many metals that have no magnetic order."], "caution": "Some of these results are doubtful; see the notes after them.", "structure": {"cell": {"a": 3.378, "c": 6.499}, "sites": [["Zr", "2g", 0, 0, 0.2493], ["V", "1c", 0.5, 0.5, 0], ["Pt", "1d", 0.5, 0.5, 0.5]], "relaxed_in": "r²SCAN", "starting_structure": "a calculated one from the Alexandria database"}, "values": {"magnetic_order": "antiferromagnetic", "kind_of_order_is_decided_in_this_method": false, "net_moment_μB_per_formula_unit": 0.0, "site_moments_μB": {"Zr": [0.1, -0.1], "V": [1.88, -1.88]}, "with_spin_orbit": {"sizes_of_spin_moments_μB": {"V": 1.91}}, "without_it_on_the_same_k_points": {"sizes_of_spin_moments_μB": {"V": 1.91}}, "list_of_orders": [{"order": "parallel spins", "energy_meV_per_magnetic_atom": 0}, {"order": "the ground state's order (spins opposed in none of the V–V pairs at 3.40 Å, none at 4.80 Å and all at 6.45 Å)", "energy_meV_per_magnetic_atom": 2.1}, {"order": "spins opposed in half of the V–V pairs at 3.40 Å, half at 4.80 Å and none at 6.45 Å", "energy_meV_per_magnetic_atom": 14.2}, {"order": "spins opposed in all of the V–V pairs at 3.40 Å, none at 4.80 Å and none at 6.45 Å", "energy_meV_per_magnetic_atom": 16.2}]}, "ground_state": {"method": "r²SCAN", "program": "dft", "energy_above_hull_meV_per_atom": 72}, "notes_on_the_results": {"notes": ["By their coarse meshes of k-points, the list's energies can be several meV off.", "The magnetic order is undecided, since the lowest states are too close to rank with confidence. One of them has a net moment of 1.8 μB per formula unit, and the values are for another. Spins are parallel out to 4.78 Å, and opposed in all of the V–V pairs at 6.50 Å and in none at 6.76 Å. The spins form alternating (001) layers, 6.5 Å apart.", "This is the lowest state found from eight collinear starts. The list's distances and energies, per V, are from rougher runs with fewer k-points, on the structure relaxed from parallel spins. With the two compared states relaxed and with the full k-points, this state lies 2.7 meV per V below parallel spins. The list leaves out further states, from +18.5 up."]}}